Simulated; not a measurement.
{"formula": "SrCaF4", "space_group": "I4_1/amd", "property": "infrared spectrum", "method": {"name": "r²SCAN, from the harmonic vibrations at Γ and the Born charges", "program": "dft", "known_error": "In our tests of r²SCAN on 200 measured infrared and Raman lines of 41 crystals, half of the frequencies were within 1.6% and nine in ten within 7%, soft ones worst, but no intensity was compared with a measurement."}, "notes": ["Only a few kinds of bond are examined in naming a mode's motion, so it may also stretch others.", "The lines are at their harmonic, transverse frequencies. Stability away from Γ wasn't calculated. Intensities are areas, averaged over directions and for a mole of the formula as it's written. A relative one has the largest as 100, and is null where symmetry forbids the line. Brackets give the direction of the field that is absorbed. Only the main shares of the kinetic energy are given.", "The remaining notes are on the crystal's structure and ground state.", "The gap of a halide in r²SCAN is typically 25 to 35% too narrow, by our tests."], "values": {"infrared_active_lines": 7, "strongest_line_cm-1": 240, "its_intensity_km_per_mol": 625, "total_intensity_km_per_mol": 1461, "highest_polar_longitudinal_frequency_cm-1": 431, "lines": [{"frequency_cm-1": 119, "symmetry": "A2g", "relative_intensity": null, "raman_active": false, "kinetic_energy": "F 100%", "motion": "stretches Ca–F"}, {"frequency_cm-1": 145, "symmetry": "Eg", "relative_intensity": null, "raman_active": true, "kinetic_energy": "Sr 84%"}, {"frequency_cm-1": 155, "symmetry": "B1g", "relative_intensity": null, "raman_active": true, "kinetic_energy": "Sr 79%, Ca 19%"}, {"frequency_cm-1": 165, "symmetry": "A2u (∥ c)", "relative_intensity": 0, "raman_active": false, "kinetic_energy": "Sr 46%, Ca 45%"}, {"frequency_cm-1": 168, "symmetry": "B1u", "relative_intensity": null, "raman_active": false, "kinetic_energy": "F 100%", "motion": "stretches Sr–F and Ca–F"}, {"frequency_cm-1": 170, "symmetry": "B2g", "relative_intensity": null, "raman_active": true, "kinetic_energy": "F 100%"}, {"frequency_cm-1": 179, "symmetry": "A1u", "relative_intensity": null, "raman_active": false, "kinetic_energy": "F 100%", "motion": "stretches Sr–F and Ca–F"}, {"frequency_cm-1": 184, "symmetry": "A2g", "relative_intensity": null, "raman_active": false, "kinetic_energy": "F 100%", "motion": "stretches Sr–F"}, {"frequency_cm-1": 185, "symmetry": "Eu (⊥ c)", "relative_intensity": 2, "raman_active": false, "kinetic_energy": "F 99%", "motion": "stretches Ca–F and Sr–F"}, {"frequency_cm-1": 207, "symmetry": "Eu (⊥ c)", "relative_intensity": 25, "raman_active": false, "kinetic_energy": "Sr 52%, F 31%, Ca 18%", "motion": "stretches Sr–F"}, {"frequency_cm-1": 226, "symmetry": "Eg", "relative_intensity": null, "raman_active": true, "kinetic_energy": "Ca 88%", "motion": "stretches Ca–F"}, {"frequency_cm-1": 232, "symmetry": "A2u (∥ c)", "relative_intensity": 75, "raman_active": false, "kinetic_energy": "F 57%, Ca 35%", "motion": "stretches Ca–F"}, {"frequency_cm-1": 240, "symmetry": "Eu (⊥ c)", "relative_intensity": 100, "raman_active": false, "kinetic_energy": "Ca 59%, F 41%", "motion": "stretches Ca–F"}, {"frequency_cm-1": 255, "symmetry": "Eg", "relative_intensity": null, "raman_active": true, "kinetic_energy": "F 99%", "motion": "stretches Ca–F"}, {"frequency_cm-1": 268, "symmetry": "Eu (⊥ c)", "relative_intensity": 29, "raman_active": false, "kinetic_energy": "F 93%", "motion": "stretches Sr–F"}, {"frequency_cm-1": 270, "symmetry": "B1g", "relative_intensity": null, "raman_active": true, "kinetic_energy": "Ca 81%, Sr 17%", "motion": "stretches Ca–F"}, {"frequency_cm-1": 307, "symmetry": "B2g", "relative_intensity": null, "raman_active": true, "kinetic_energy": "F 100%", "motion": "stretches Sr–F"}, {"frequency_cm-1": 307, "symmetry": "Eg", "relative_intensity": null, "raman_active": true, "kinetic_energy": "F 98%", "motion": "stretches Sr–F"}, {"frequency_cm-1": 318, "symmetry": "Eg", "relative_intensity": null, "raman_active": true, "kinetic_energy": "F 97%", "motion": "stretches Sr–F and Ca–F"}, {"frequency_cm-1": 327, "symmetry": "A2u (∥ c)", "relative_intensity": 2, "raman_active": false, "kinetic_energy": "F 98%", "motion": "stretches Sr–F"}, {"frequency_cm-1": 336, "symmetry": "B1g", "relative_intensity": null, "raman_active": true, "kinetic_energy": "F 97%", "motion": "stretches Sr–F"}, {"frequency_cm-1": 352, "symmetry": "B2u", "relative_intensity": null, "raman_active": false, "kinetic_energy": "F 100%", "motion": "stretches Ca–F"}, {"frequency_cm-1": 364, "symmetry": "A1g", "relative_intensity": null, "raman_active": true, "kinetic_energy": "F 100%", "motion": "stretches Sr–F and Ca–F"}, {"frequency_cm-1": 376, "symmetry": "B2u", "relative_intensity": null, "raman_active": false, "kinetic_energy": "F 100%", "motion": "stretches Sr–F"}]}, "structure": {"origin_choice": 2, "cell": {"a": 5.629, "c": 11.193}, "sites": [["Sr", "4a", 0, 0.75, 0.125], ["Ca", "4b", 0, 0.25, 0.375], ["F", "16f", 0.2638, 0, 0]], "relaxed_in": "r²SCAN", "starting_structure": "a calculated one from the Alexandria database"}, "ground_state": {"method": "r²SCAN", "program": "dft", "energy_above_hull_meV_per_atom": 14, "magnetic_order": "none"}, "notes_on_the_results": {"notes": ["By symmetry, the optical modes are A1g + 3B1g + 2B2g + 5Eg, seen in Raman spectra alone; 3A2u + 4Eu, seen in infrared spectra alone; and A1u + 2A2g + B1u + 2B2u, seen in neither.", "The Born charges, as means over directions and each element's atoms, are 2.39 for Sr, 2.35 for Ca and −1.19 for F."]}, "run_times": {"this_property": ["r²SCAN DFPT Γ-point phonons, permittivity and Born charges with their ground state (12 atoms, 75 k-points, further k-points of its own for the field's response): 16 s on 16 vCPUs (Intel Xeon)."]}}